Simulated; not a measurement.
{"formula": "AgPdSbS3", "space_group": "P2_12_12_1", "property": "relaxed structure and formation energy", "method": {"name": "r²SCAN", "program": "dft", "known_error": "On compounds other than oxides and halides in our tests, it missed measured formation enthalpies by 0.06 eV per atom and volumes by 1.6% on average. Its competing phases and elements may have used any of our builds. Put on one zero, their energies agreed within 0.13 meV per atom in nine of ten, but about one magnetic run in fifty ended in another state."}, "notes": ["The values with spin–orbit coupling rest on a further run, with no atom moved. All the others leave it out.", "The hull is built from a list of measured and predicted phases of these elements, in the same method. Most of those were relaxed by a learned potential and then loosely by DFT, which in a few left the potential's cell as it was.", "In our tests the cohesive energies of 22 transition metals missed by 0.4 eV per atom on average, and a compound carries its elements' errors in proportion.", "A label such as S1 counts that element's sites, in the structure's order.", "Our list of phases has no other structure of this formula, so none was compared.", "r²SCAN puts Cu's and Ag's filled d levels too high, so such a compound's gap is typically 0.6 to 1.1 eV too narrow, and can close."], "values": {"formation_energy_eV_per_atom": -0.331, "energy_above_hull_meV_per_atom": 1, "cohesive_energy_eV_per_atom": 3.39, "band_gap_eV": 0.94, "gap_is_direct": false, "least_direct_gap_eV": 0.98, "density_g_per_cm3": 5.28, "volume_Å3_per_atom": 22.64, "magnetic_order": "none", "formation_energy_with_spin_orbit_eV_per_atom": -0.326, "band_gap_with_spin_orbit_eV": 0.93, "least_direct_gap_with_spin_orbit_eV": 0.96, "dimensions_of_bonding": 3, "is_polar": false, "nearest_neighbours_Å": {"Pd–S": 2.34, "Sb–S": 2.48, "Ag–S": 2.52}, "neighbours": {"Ag": "4 S (2 at 2.52, 1 at 2.53 and 1 at 2.57 Å) [AgS₄ tetrahedron, angles 100 to 117°]", "Pd": "4 S (2 at 2.34 and 2 at 2.36 Å) [PdS₄ square]", "Sb": "4 S (2 at 2.48, 1 at 2.56 and 1 at 3.01 Å) [SbS₄, all to one side, with angles of 79 to 165°]", "S1": "1 Pd at 2.36 Å, 2 Sb at 2.48 and 3.01 Å and 1 Ag at 2.53 Å", "S2": "2 Pd at 2.34 and 2.36 Å, 1 Sb at 2.56 Å and 1 Ag at 2.57 Å", "S3": "1 Pd at 2.34 Å, 1 Sb at 2.48 Å and 2 Ag at 2.52 Å"}, "shortest_distances_of_other_pairs_Å": {"Pd–Sb": 3.53, "Ag–Ag": 3.66, "Ag–Sb": 3.92, "Ag–Pd": 3.93, "Pd–Pd": 3.97}, "lowest_mixture_of_other_formulas": [{"formula": "AgSbS2", "space_group": "C2/c", "share_of_atoms": 0.667, "formation_energy_eV_per_atom": -0.264, "structure_is_from": "the Materials Project"}, {"formula": "PdS", "space_group": "P4_2/m", "share_of_atoms": 0.333, "formation_energy_eV_per_atom": -0.467, "structure_is_from": "the Materials Project"}], "energy_above_that_mixture_meV_per_atom": 1}, "structure": {"cell": {"a": 5.097, "b": 7.929, "c": 13.445}, "sites": [["Ag", "4a", 0.047, 0.1268, 0.4349], ["Pd", "4a", 0.014, 0.6169, 0.7475], ["Sb", "4a", -0.0059, 0.1443, 0.127], ["S", "4a", 0.17, 0.1322, 0.9136], ["S", "4a", 0.2252, 0.3624, 0.7121], ["S", "4a", 0.2077, 0.6024, 0.9054]], "relaxed_in": "r²SCAN", "before_relaxation": {"source": "a calculated one from the Open Quantum Materials Database", "space_group": "P2_12_12_1", "cell": {"a": 5.169, "b": 7.991, "c": 13.397}, "sites": [["Ag", "4a", 0.0378, 0.1044, 0.4383], ["Pd", "4a", 0.0171, 0.6307, 0.7478], ["Sb", "4a", 0.0019, 0.1334, 0.1296], ["S", "4a", 0.1749, 0.1458, 0.9134], ["S", "4a", 0.2216, 0.3755, 0.7115], ["S", "4a", 0.2259, 0.6197, 0.9044]]}}, "notes_on_the_results": {"notes": ["DFT reaches this structure both by itself and after a learned potential has taken the relaxation's first steps. No distortion of lower symmetry was looked for, except any that an order of spins or orbitals brings, so the crystal may be unstable against one.", "Through its 4 S, Ag shares corners with 2 Ag (Ag–S–Ag 93°), 5 Pd and 5 Sb. Through its 4 S, Pd shares edges with 2 Sb, and corners with 5 Ag, 2 Pd (Pd–S–Pd 115°) and 1 Sb. Through its 4 S, Sb shares edges with 2 Pd, and corners with 5 Ag, 1 Pd and 2 Sb (Sb–S–Sb 113°).", "The formation energy is relative to fcc Ag, fcc Pd (ferromagnetic in r²SCAN, unlike the real metal; the moments lower that metal by about 10 meV per Pd atom), rhombohedral Sb and orthorhombic S₈.", "No moments survive from a start with parallel spins.", "The band gap is indirect, from a point near k = (0.43, 0.2, 0) to a point near k = (0.33, 0, 0). At their nearest, the two edges' k-points lie 0.20 Å⁻¹ apart. The least direct gap lies at a point near k = (0.36, 0, 0). Here k is in the reciprocal axes of the conventional cell."]}, "run_times": {"relaxation_and_ground_state": ["The learned potential PET-MAD, first guess at the structure, which DFT may not use (24 atoms): 14 s on 4 vCPUs (AMD EPYC).", "r²SCAN single point, 3 runs (24 atoms, 24 k-points): from 24 s to 51 s (spin-polarised) on 4 vCPUs (AMD EPYC), summing to 2.1 min.", "r²SCAN single point (24 atoms, 80 k-points): 21 s on 16 vCPUs (AMD EPYC).", "r²SCAN relaxation, 2 runs (24 atoms, 24 k-points): 11 s (2 steps) and 30 s (9 steps) on 16 vCPUs (AMD EPYC).", "r²SCAN relaxation (24 atoms, 12 k-points, 8 steps): 40 s on 4 vCPUs (AMD EPYC).", "r²SCAN single point with band energies, 2 runs (24 atoms, 40 k-points): 27 s (bands at 29 k-points) and 39 s (bands at 80 k-points) on 16 vCPUs (AMD EPYC).", "r²SCAN single point with band energies (24 atoms, 40 k-points, bands at 7 k-points): 39 s on 4 vCPUs (AMD EPYC).", "r²SCAN+SOC single point with band energies (24 atoms, 24 k-points, bands at 15 k-points): 49 s on 16 vCPUs (AMD EPYC).", "Together these used 62 vCPU-minutes."]}}